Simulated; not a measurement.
{"formula": "CsTlMn2Cl6", "space_group": "C2/c", "property": "altermagnetism and spin splitting", "method": {"name": "r²SCAN+U+rVV10 (U = 1.7 eV on Mn)", "program": "dft", "known_error": "Its classing of a given order agreed with a second analysis for all 137 antiferromagnets in our tests, so it is as sure as the calculated order and structure."}, "notes": ["These values belong to the calculated collinear order, which may well not be the real one, and another order would have others.", "The values leave out spin–orbit coupling.", "The remaining notes are on the crystal's structure and ground state.", "In our tests on five chlorides and bromides, the gap in r²SCAN with a U was up to 1.5 eV too narrow.", "With spin–orbit coupling a gap in r²SCAN+U+rVV10 is usually too narrow, so it needn't be nearer the real one than the gap without.", "r²SCAN+U+rVV10 can choose the wrong magnetic order, or give one to a crystal that really has none."], "caution": "Some of these results are doubtful; see the notes after them.", "structure": {"cell": {"a": 14.391, "b": 12.052, "c": 7.341, "beta": 107.12}, "sites": [["Cs", "4e", 0, 0.2005, 0.25], ["Tl", "4e", 0, 0.642, 0.25], ["Mn", "8f", 0.2227, 0.0829, 0.7564], ["Cl", "8f", 0.1094, 0.4402, 0.1571], ["Cl", "8f", 0.1348, 0.0313, -0.0171], ["Cl", "8f", 0.1899, 0.2688, 0.6798]], "relaxed_in": "r²SCAN+U+rVV10 (U = 1.7 eV on Mn)", "starting_structure": "a calculated one from the Alexandria database"}, "values": {"is_altermagnet": false, "largest_spin_moment_within_a_sphere_μB": 4.3, "best_other_order_less_best_altermagnet_meV_per_magnetic_atom": -0.2}, "ground_state": {"method": "r²SCAN+U+rVV10", "program": "dft", "energy_above_hull_meV_per_atom": 107, "magnetic_order": "antiferromagnetic"}, "notes_on_the_results": {"notes": ["In the calculated order, spins are opposed in all of the Mn–Mn pairs at 4.18 Å and in all at 5.29 Å. The real crystal's pattern can be another.", "It isn't an altermagnet, since an inversion takes one spin's atoms to the other's, which makes the two spins' bands the same at every k-point. Of the orders that were searched, the best altermagnet lies within 0.5 meV per Mn of it, which is too close to rank. That compares the best order of each sort on the structure and k-points of the search's rougher runs, and so leaves out what each gains by relaxing.", "The remaining notes are on the crystal's structure and ground state.", "The crystal's relaxation moved far from the starting structure."]}}